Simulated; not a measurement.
{"formula": "Ta5Ga", "space_group": "Cmmm", "property": "Bader charges", "method": {"name": "r²SCAN, with Bader's analysis of the density", "program": "our DFT code", "known_error": "In our tests on over 100 crystals, our DFT code's and VASP's mean charges of an element differed by 0.01 e in the median, and by about 0.3 e at most, in perchlorates, where our DFT code's match a calculation with all the electrons."}, "notes": ["Sites are numbered by element in the order of the structure's list, and are given only where an element's atoms differ by 0.05 e or more.", "A Bader charge is not an oxidation state: in a salt it's usually smaller, and in an alloy it also counts how the atoms share the space.", "Our own script averages the atoms' charges, and gives any maximum of the density on a bond between two like atoms of a non-metal or metalloid to those atoms.", "Electrons between the atoms, as in an electride, count as an atom's unless the density has a maximum there.", "The values leave out spin–orbit coupling."], "values": {"mean_charges_e": {"Ta": 0.15, "Ga": -0.77}, "charges_of_unlike_sites_e": {"Ta1": 0.27, "Ta2": 0.2, "Ta3": 0.05}, "mean_basin_volumes_Å3": {"Ta": 17.5, "Ga": 17.2}}, "structure": {"cell": {"a": 4.498, "b": 13.545, "c": 3.444}, "sites": [["Ta", "2a", 0, 0, 0], ["Ta", "4i", 0, 0.3327, 0], ["Ta", "4j", 0, 0.162, 0.5], ["Ga", "2c", 0.5, 0, 0.5]], "relaxed_in": "r²SCAN", "starting_structure": "a calculated one from the Alexandria database"}, "ground_state": {"method": "r²SCAN", "program": "our DFT code", "energy_above_hull_meV_per_atom": 74, "magnetic_order": "none"}, "run_times": {"this_property": ["Our DFT code, r²SCAN single point with Bader charges (6 atoms, 864 k-points): 42 s on 4 vCPUs (AMD EPYC)."]}}